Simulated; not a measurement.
{"material": "amorphous Sb₁₆Te₈₄", "family": "infrared chalcogenide glasses", "design": {"base": "Te", "second": "Sb", "second_percent": 16, "third": null, "third_percent": 0, "fourth": null, "fourth_percent": 0}, "nominal_atomic_percent": {"Sb": 16.0, "Te": 84.0}, "method": "One cell of this glass, which learned potentials quenched from the melt and DFT then relaxed. One cell's values scatter about the glass's. The melts were cooled under a load, which was chosen to bring six trial glasses near their measured densities. So fast a quench leaves more disorder than a real glass has, and the composition may really crystallise or unmix. VASP then calculated the cells in r²SCAN+rVV10 at one k-point, without spin. A cell counts as relaxed if no force is over 0.15 eV/Å. A learned potential proposes how the ions follow a strain or a field, and directions in which it slides are pinned. That can leave one cell's modulus a fifth too high. The moduli are Voigt's averages, an upper bound. Neighbours are counted within 0.4 Å of the sum of their covalent radii but not across four-membered rings, and their means are over the atoms. The mean bond length averages each kind of bond's median. The formation energy is from the elements' crystals and molecules, whose runs had their own cutoff and k-meshes, with no correction. The electrons' responses are plain r²SCAN's. The spectrum is of independent electrons on a finer mesh, with the empty bands raised by HSE06's shift. Tauc's line is fitted where α is 100,000 to 400,000 per cm. The index is at 1550 nm, from that spectrum alone. The index leaves out the defects' absorption, below the Tauc gap or under 0.25 eV in r²SCAN. A nearly gapless cell's index can be a fifth from the others'.", "check_against_measurements": {"summary": "Against measurements on chalcogenide films and glasses, this method's mean error, and its root-mean-square error in a change, were: density 3% low and 4% (32 cases, and 1 with no value); Young's modulus 14% low and 20% (32 cases); index 7% high and 11% (18 cases); dielectric constant κ 4% high and 24% (8 cases, and 2 with no value); Tauc gap 22% low and 29% (27 cases). Over amorphous materials of all sorts, they were 1% high and 2% for 50 bond lengths, and 1% high and 13% for 53 coordination numbers. Between like materials the Tauc gap did no better than predicting no change. There were too few cases to judge dielectric constant κ. No formation energy or thermal conductivity was compared.", "properties": {"density": {"bar": "met", "least_change_taken_as_resolved": "10%"}, "Young's modulus": {"bar": "missed, with an error in a change of 20%, against a bar of 13% and 44% for predicting no change", "least_change_taken_as_resolved": "22%"}, "refractive index": {"bar": "missed, with an error in a change of 11%, against a bar of 3.5% and 22% for predicting no change", "least_change_taken_as_resolved": "13%"}, "mean bond length": {"bar": "missed, with an error in a change of 2.7% among films, against a bar of 2% and 22% for predicting no change", "least_change_taken_as_resolved": "4%"}, "mean coordination number": {"bar": "missed, with an error in a change of 13% (15% among films), against a bar of 10% and 69% for predicting no change", "least_change_taken_as_resolved": "17%"}}, "failed": {"Tauc gap, between like materials": "an error in a change of 29%, against a bar of 9% and 24% for predicting no change"}}, "atoms_in_the_cell": {"Sb": 16, "Te": 84}, "density_g_per_cm3": 5.882, "youngs_modulus_gpa": 20.898, "mean_coordination": 2.42, "mean_bond_length_angstrom": 2.889, "formation_energy_ev_per_atom": 0.075, "bulk_modulus_gpa": 19.466, "shear_modulus_gpa": 7.91, "failures": [], "structure_from_the_learned_potential": {"cubic_cell_side_angstrom": 15.029, "positions_angstrom": {"Sb": [[10.312, 12.988, 8.965], [3.566, 4.072, 12.756], [5.971, 9.631, 5.918], [11.609, 8.444, 0.724], [5.82, 1.034, 12.183], [2.087, 7.812, 3.961], [7.598, 3.545, 6.197], [13.427, 7.698, 4.83], [10.895, 5.341, 13.362], [10.408, 9.092, 11.423], [13.419, 6.143, 10.144], [4.598, 1.549, 8.126], [11.207, 3.705, 4.06], [5.798, 12.697, 8.283], [12.359, 13.714, 5.362], [3.047, 11.313, 2.363]], "Te": [[3.288, 10.239, 5.172], [14.469, 8.207, 1.068], [13.26, 4.336, 14.646], [2.55, 3.281, 6.993], [0.393, 8.331, 8.673], [1.273, 2.733, 1.381], [10.189, 2.289, 6.314], [13.513, 0.444, 14.264], [12.307, 0.009, 7.937], [3.386, 5.819, 8.06], [9.815, 2.006, 1.016], [2.854, 6.51, 11.176], [6.031, 1.346, 5.318], [11.494, 5.813, 5.939], [6.557, 14.186, 1.578], [3.326, 1.7, 10.812], [14.537, 13.531, 0.977], [1.597, 1.021, 14.184], [9.707, 10.688, 13.895], [11.807, 12.291, 12.926], [1.104, 6.691, 13.3], [2.691, 12.063, 14.258], [6.682, 12.338, 5.583], [12.446, 11.736, 2.386], [4.376, 1.682, 14.589], [10.78, 11.549, 6.291], [6.927, 7.226, 8.691], [10.072, 14.64, 11.5], [0.322, 9.868, 11.305], [13.844, 1.702, 2.316], [8.859, 7.183, 4.903], [0.403, 2.595, 9.23], [0.762, 0.726, 6.267], [5.299, 6.213, 6.041], [7.945, 14.787, 7.774], [6.378, 4.341, 12.363], [14.623, 6.007, 2.802], [14.047, 2.949, 4.836], [10.664, 5.887, 1.312], [3.717, 14.483, 2.948], [3.973, 2.203, 3.48], [13.382, 1.671, 11.113], [1.077, 14.146, 4.088], [5.764, 11.503, 1.236], [8.159, 10.958, 9.754], [14.705, 13.486, 8.849], [6.814, 8.473, 3.337], [3.343, 8.671, 1.375], [7.185, 2.368, 1.846], [8.387, 7.05, 12.073], [9.144, 5.492, 9.24], [10.947, 9.463, 3.434], [8.455, 10.753, 2.578], [8.451, 1.385, 9.977], [3.328, 14.135, 7.604], [9.648, 2.75, 13.412], [11.285, 7.591, 8.87], [11.44, 4.084, 10.716], [3.475, 9.526, 13.42], [8.065, 14.387, 13.909], [10.043, 0.008, 4.066], [4.812, 13.544, 11.449], [12.693, 7.922, 12.694], [14.985, 4.229, 12.5], [8.641, 9.256, 7.563], [4.215, 10.051, 8.618], [10.173, 13.267, 1.772], [3.938, 5.714, 0.177], [1.751, 11.934, 10.246], [3.931, 5.538, 3.706], [8.069, 4.599, 3.619], [13.245, 9.897, 7.385], [14.997, 11.742, 6.047], [12.384, 11.317, 10.325], [6.721, 5.666, 0.481], [0.593, 6.619, 6.298], [15.021, 10.223, 3.542], [14.781, 14.253, 11.679], [13.541, 4.16, 7.852], [14.921, 11.458, 14.101], [5.303, 9.73, 11.205], [6.939, 12.138, 12.65], [6.324, 4.277, 9.587], [7.377, 8.184, 14.429]]}}, "structure_relaxed_by_dft": {"cubic_cell_side_angstrom": 15.292, "positions_angstrom": {"Sb": [[10.433, 13.027, 9.019], [3.541, 4.145, 13.134], [6.021, 9.85, 6.208], [11.682, 8.795, 0.789], [5.713, 1.077, 12.317], [2.184, 7.909, 3.88], [7.803, 3.665, 6.295], [13.593, 7.827, 4.925], [11.175, 5.541, 13.775], [10.624, 9.25, 11.599], [13.68, 6.123, 10.109], [4.531, 1.786, 8.501], [11.493, 3.641, 4.204], [5.841, 13.078, 8.517], [12.592, 13.938, 5.358], [3.118, 11.429, 2.272]], "Te": [[3.333, 10.264, 5.091], [14.542, 8.284, 1.128], [13.524, 4.325, 14.975], [2.59, 3.4, 7.129], [0.376, 8.41, 8.538], [1.403, 2.641, 1.39], [10.36, 2.25, 6.411], [13.94, 0.202, 14.701], [12.53, 0.018, 8.002], [3.483, 5.85, 8.179], [10.0, 2.08, 0.922], [2.743, 6.358, 11.255], [6.117, 1.462, 5.659], [11.697, 5.832, 5.998], [6.856, 14.453, 1.691], [3.164, 1.875, 11.109], [14.886, 13.418, 1.007], [1.662, 0.871, 14.534], [9.934, 11.037, 13.876], [12.041, 12.647, 12.828], [1.123, 7.137, 13.364], [2.592, 12.002, 14.448], [6.554, 12.584, 5.766], [12.662, 11.989, 2.457], [4.506, 1.621, 14.829], [10.989, 11.823, 6.412], [7.248, 7.147, 8.893], [10.217, 15.075, 11.675], [0.228, 9.869, 11.579], [14.227, 1.66, 2.33], [8.915, 7.231, 4.914], [0.271, 2.633, 9.416], [0.798, 0.777, 6.23], [5.581, 6.286, 6.289], [8.036, 14.982, 7.932], [6.3, 4.63, 12.681], [14.541, 6.072, 2.842], [14.443, 2.991, 4.825], [10.557, 6.282, 1.303], [4.16, 14.753, 2.968], [4.234, 2.123, 3.595], [13.651, 1.64, 11.33], [1.256, 14.357, 4.183], [5.846, 11.8, 1.3], [8.259, 11.057, 9.658], [14.79, 13.809, 8.785], [6.883, 8.793, 3.661], [3.489, 8.765, 1.34], [7.405, 2.259, 1.942], [8.653, 7.155, 12.458], [9.544, 5.563, 9.624], [11.059, 9.653, 3.608], [8.651, 11.0, 2.763], [8.579, 1.459, 10.016], [3.352, 14.597, 7.933], [9.625, 3.04, 13.69], [11.527, 7.645, 8.986], [11.808, 4.172, 11.148], [3.728, 9.592, 13.672], [8.331, 14.718, 13.881], [10.313, 0.065, 4.082], [4.822, 13.78, 11.747], [12.814, 8.03, 13.004], [15.276, 4.59, 12.924], [8.818, 9.243, 7.531], [3.753, 10.393, 9.193], [10.306, 13.523, 1.795], [4.205, 5.705, 0.384], [1.814, 11.981, 10.433], [4.131, 5.779, 3.913], [8.263, 4.559, 3.644], [13.632, 10.091, 7.431], [15.291, 12.034, 5.922], [12.57, 11.386, 10.345], [6.928, 6.209, 0.703], [0.589, 6.729, 6.273], [15.206, 10.335, 3.478], [14.809, 14.33, 11.59], [13.672, 4.129, 7.972], [15.047, 11.426, 14.096], [5.45, 9.949, 11.384], [7.133, 12.445, 12.76], [6.563, 4.36, 9.97], [7.443, 8.538, 14.563]]}}, "run_times": ["melt and quench on a learned NEP in LAMMPS, and an anneal on PET-MAD-S 1.6, 6 runs (100 atoms): 884 to 1,113 s each on 4 vCPUs (AMD EPYC).", "r²SCAN+rVV10 relaxation in VASP, 5 runs (100 atoms): 1,191 to 5,726 s each on 16 vCPUs (AMD EPYC, Intel Xeon).", "a step, with no result, 3 runs: 151 to 189 s each on 16 vCPUs (AMD EPYC).", "r²SCAN+rVV10 elastic constants in VASP, 5 runs (100 atoms): 1,012 to 1,669 s each on 16 vCPUs (AMD EPYC, Intel Xeon).", "HSE06 levels in VASP, 3 runs (100 atoms): 273 to 668 s each on 16 vCPUs (AMD EPYC, Intel Xeon).", "r²SCAN optical spectrum in VASP, 3 runs (100 atoms): 543 to 973 s each on 16 vCPUs (AMD EPYC, Intel Xeon)."]}